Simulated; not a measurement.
{"formula": "Na2Ba2BiSb", "space_group": "P-6m2", "property": "relaxed structure and formation energy", "method": {"name": "r²SCAN+rVV10", "program": "dft"}, "notes": ["A learned potential took the relaxation's first steps, and DFT finished it. No distortion of lower symmetry was looked for, except any that an order of spins or orbitals brings, so the crystal may be unstable against one.", "The values with spin–orbit coupling rest on a further run, with no atom moved. All the others leave it out.", "The hull is built from a list of measured and predicted phases of these elements, in the same method. Most of those were relaxed by a learned potential and then loosely by DFT, which in a few left the potential's cell as it was.", "Without spin–orbit coupling, which lowers free atoms of Tl, Pb, Bi and Po, the cohesive energy is too high.", "A label such as Na1 counts that element's sites, in the structure's order.", "Our list of phases has no other structure of this formula, so none was compared.", "Its two gaps alone don't show whether spin–orbit coupling has inverted the bands.", "Without spin–orbit coupling, the gap in r²SCAN+rVV10 of a compound of Pb, Bi or Po can be far wider than the real one, as it is in PbTe and Bi₂Te₃.", "With spin–orbit coupling a gap in r²SCAN+rVV10 is usually too narrow, unless the bands are inverted, so it needn't be nearer the real one than the gap without."], "caution": "Some of these results are doubtful; see the notes after them.", "structure": {"cell": {"a": 5.296, "c": 8.701}, "sites": [["Na", "1a", 0, 0, 0], ["Na", "1d", "1/3", "2/3", 0.5], ["Ba", "2i", "2/3", "1/3", 0.2473], ["Bi", "1b", 0, 0, 0.5], ["Sb", "1c", "1/3", "2/3", 0]], "relaxed_in": "r²SCAN+rVV10", "before_relaxation": {"source": "a calculated one from the Open Quantum Materials Database", "space_group": "P-6m2", "cell": {"a": 5.312, "c": 8.8}, "sites": [["Na", "1a", 0, 0, 0], ["Na", "1d", "1/3", "2/3", 0.5], ["Ba", "2i", "2/3", "1/3", 0.2469], ["Bi", "1b", 0, 0, 0.5], ["Sb", "1c", "1/3", "2/3", 0]]}}, "values": {"formation_energy_eV_per_atom": -0.979, "energy_above_hull_meV_per_atom": 41, "cohesive_energy_eV_per_atom": 2.99, "band_gap_eV": 0.53, "gap_is_direct": false, "least_direct_gap_eV": 0.87, "density_g_per_cm3": 5.12, "volume_Å3_per_atom": 35.23, "magnetic_order": "none", "formation_energy_with_spin_orbit_eV_per_atom": -0.971, "band_gap_with_spin_orbit_eV": 0.25, "least_direct_gap_with_spin_orbit_eV": 0.59, "dimensions_of_bonding": 3, "is_polar": false, "nearest_neighbours_Å": {"Na–Bi": 3.06, "Na–Sb": 3.06, "Ba–Sb": 3.74}, "neighbours": {"Na1": "3 Sb at 3.06 Å and 6 Ba at 3.74 Å", "Na2": "3 Bi at 3.06 Å and 6 Ba at 3.77 Å", "Ba": "3 Sb at 3.74 Å, 6 Na (3 at 3.74 and 3 at 3.77 Å), 3 Bi at 3.77 Å and 2 Ba at 4.30 and 4.40 Å", "Bi": "3 Na at 3.06 Å and 6 Ba at 3.77 Å", "Sb": "3 Na at 3.06 Å and 6 Ba at 3.74 Å"}, "lowest_mixture_of_other_formulas": [{"formula": "Na3Ba3BiSb2", "space_group": "P-62m", "share_of_atoms": 0.75, "formation_energy_eV_per_atom": -1.037, "structure_is_from": "OQMD"}, {"formula": "NaBaBi", "space_group": "P-62m", "share_of_atoms": 0.25, "formation_energy_eV_per_atom": -0.97, "structure_is_from": "the Materials Project"}], "energy_above_that_mixture_meV_per_atom": 41}, "notes_on_the_results": {"notes": ["With a gap as narrow as this crystal's, r²SCAN+rVV10 can put the wrong valley lowest, as it does in Ge.", "The formation energy is relative to bcc Na, bcc Ba, rhombohedral Bi and rhombohedral Sb.", "No moments survive from a start with parallel spins.", "The band gap is indirect, from Γ to M. The least direct gap lies at Γ."], "on_the_method": {"known_error": "On compounds with a large volume per atom in our tests, it missed measured formation enthalpies by 0.06 eV per atom and volumes by 1.7% on average. Its competing phases and elements may have used any of our builds. Put on one zero, their energies agreed within 0.13 meV per atom in nine of ten, but about one magnetic run in fifty ended in another state."}}, "run_times": {"relaxation_and_ground_state": ["The learned potential PET-MAD, first guess at the structure, which DFT may not use (6 atoms): 7 s on 4 vCPUs (AMD EPYC).", "r²SCAN+rVV10 single point, 2 runs (6 atoms, 75 k-points): 9 s and 13 s (spin-polarised) on 4 vCPUs (Intel Xeon).", "r²SCAN+rVV10 relaxation, 2 runs (6 atoms): 16 s (245 k-points, 2 steps) and 19 s (144 k-points, 5 steps) on 4 vCPUs (Intel Xeon).", "r²SCAN+rVV10 single point with band energies, 2 runs (6 atoms, 144 k-points): 13 s (bands at 8 k-points) and 27 s (bands at 65 k-points) on 4 vCPUs (Intel Xeon).", "r²SCAN+rVV10+SOC single point with band energies (6 atoms, 75 k-points, bands at 9 k-points): 25 s on 4 vCPUs (Intel Xeon).", "r²SCAN+rVV10+SOC single point with band energies (6 atoms, 75 k-points, with a search for the band edges over many further k-points): 14 s on 16 vCPUs (Intel Xeon).", "Together these used 12 vCPU-minutes."]}}